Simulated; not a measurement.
{"series": "XPS shifts: pairs of H in oxygen vacancies in amorphous Ga–Zn oxide (Ga:Zn = 5:1)", "what_changes": "the site", "about": "These values are gathered from the members' own records, and the series may have further members that aren't given here. A pair of members is compared in the methods that have both. The methods disagree on it if two put it in opposite orders, each by more than any stated margin, and it's otherwise too close to tell if one is within that margin. Signs are counted likewise. A percentage is null where the mean size is within the margin. Agreement between methods doesn't show that they're right.", "quantities": [{"quantity": "the change from the perfect film in the mean initial-state shift of the O within 4 Å of the defect at charge 0, in eV", "methods_and_checks": ["Plane-wave PAW DFT in VASP 6.6.1, with the potentials In_d, Ga_d_GW, Zn, O and H, at 450 eV, in a periodic amorphous cell of about 72 metal atoms, made self-consistent at the one k-point (¼, ¼, ¼). Each run begins with a rough one in PBEsol, which in a charged cell gives a BRMIX warning, as it starts from neutral atoms. Every run is a single point at a structure that r²SCAN relaxed in our DFT code, in a cell that a learned potential had quenched. A defect's structure is a minimum from a search about one site. It needn't be the lowest there, nor its charge the stable one. The cell has one defect for about 100 O, and a uniform background cancels any charge. Its O are matched to the perfect film's by the least movement, which also names any vacant site, and a distance from the defect is from the nearest of that site and its H. r²SCAN and LAK are meta-GGAs, and HSE06 is a screened hybrid. A shift is a core electron's binding energy, as XPS sees it, less its element's mean in the perfect cell. An initial-state shift has no hole, and is that of the depth of r²SCAN's 1s level, for the metals too. A shift with the hole comes from the cost in total energy of taking an electron from one atom's O 1s, In 3d, Ga 2p or Zn 2p shell and out of the cell, while the valence electrons relax, without spin, and the atoms and the other core electrons are held. That cost less the 1s level's depth is set against its mean over eight O, or two atoms of that metal, drawn at random from the perfect cell, and the difference is added to the initial-state shift. A defect's cell is aligned with the perfect one on the levels of the half of the atoms that lie furthest from the defect. The atoms described are any hydroxyl's O, the nearest metal to any H on metal and, where electrons are trapped, the nearby metal or pair of metals whose spheres gain most s electrons in r²SCAN. Beside an H, those must also match the metals that hold the electrons in our DFT code. If that leaves no O or no metal, the most changed one is added, which is that within 4 Å whose 1s level the defect moves most, up or down. In, Ga and Zn count as bonded to O within 2.65, 2.35 and 2.5 Å, and to H within 2.45, 2.2 and 2.25, and H to O within 1.3. An initial-state shift can have the wrong sign beside a defect: in our first 450 or so defects, r²SCAN's hole added 0.4 to 1.0 eV at a hydroxyl, and took 0.3 to 1.0 eV from a metal with trapped electrons, 0.2 ± 0.1 from a hydride's metal and 0.1 ± 0.2 from an O beside a vacancy. Beside a charged defect that was alone, with no free carriers, the shifts would be roughly 0.2 eV higher for each positive charge and lower for each negative one, which can be 100% of them, and that isn't added. The few drawn atoms leave the zero of the shifts with a hole unsure by about 0.04 eV, or 8% of a shift of 0.5 eV. In five defects' cells, a cutoff of 600 eV or four k-points moved r²SCAN's shifts by at most 0.01 eV, or 2% of their mean size. Between gases, such shifts were within about 5% of those of PySCF with all electrons, though each metal had only two or three gases. No larger cell was tried, and no second code has repeated a film. Against hydroxyls' measured O 1s shifts in eight crystalline hydroxides and oxyhydroxides, r²SCAN's were 14% (0.16 eV) off on average, mostly too small, which passes our bar of 25%. LAK's and HSE06's were 12% off. In amorphous InGaZnO₄, ZnGa₂O₄ and ZnAl₂O₄, seven separations of O 1s from a metal's line, less the same in that metal's own oxide, were 92% (0.23 eV) off in r²SCAN, which misses that bar, though the sources themselves scatter by 0.1 to 0.3 eV. The shifts of metal–metal bonds in GaSe and InSe had the right sign and were 33% too small, but are too few for a test. No shift at a vacancy or a hydride was checked."], "members": [{"member": "cell 1, site 151", "r²SCAN": 0.0}, {"member": "cell 2, site 108", "r²SCAN": -0.03}, {"member": "cell 3, site 162", "r²SCAN": -0.07}, {"member": "cell 4, site 169", "r²SCAN": 0.01}, {"member": "cell 5, site 133", "r²SCAN": -0.1}, {"member": "cell 6, site 113", "r²SCAN": -0.06}, {"member": "cell 7, site 93", "note": "Its form leaves a lasting rearrangement of the film.", "r²SCAN": 0.0}, {"member": "cell 8, site 132", "r²SCAN": 0.04}]}, {"quantity": "the change from the perfect film in the number of the cell's O with an initial-state shift of over +0.8 eV at charge 0", "methods_and_checks": ["Plane-wave PAW DFT in VASP 6.6.1, with the potentials In_d, Ga_d_GW, Zn, O and H, at 450 eV, in a periodic amorphous cell of about 72 metal atoms, made self-consistent at the one k-point (¼, ¼, ¼). Each run begins with a rough one in PBEsol, which in a charged cell gives a BRMIX warning, as it starts from neutral atoms. Every run is a single point at a structure that r²SCAN relaxed in our DFT code, in a cell that a learned potential had quenched. A defect's structure is a minimum from a search about one site. It needn't be the lowest there, nor its charge the stable one. The cell has one defect for about 100 O, and a uniform background cancels any charge. Its O are matched to the perfect film's by the least movement, which also names any vacant site, and a distance from the defect is from the nearest of that site and its H. r²SCAN and LAK are meta-GGAs, and HSE06 is a screened hybrid. A shift is a core electron's binding energy, as XPS sees it, less its element's mean in the perfect cell. An initial-state shift has no hole, and is that of the depth of r²SCAN's 1s level, for the metals too. A shift with the hole comes from the cost in total energy of taking an electron from one atom's O 1s, In 3d, Ga 2p or Zn 2p shell and out of the cell, while the valence electrons relax, without spin, and the atoms and the other core electrons are held. That cost less the 1s level's depth is set against its mean over eight O, or two atoms of that metal, drawn at random from the perfect cell, and the difference is added to the initial-state shift. A defect's cell is aligned with the perfect one on the levels of the half of the atoms that lie furthest from the defect. The atoms described are any hydroxyl's O, the nearest metal to any H on metal and, where electrons are trapped, the nearby metal or pair of metals whose spheres gain most s electrons in r²SCAN. Beside an H, those must also match the metals that hold the electrons in our DFT code. If that leaves no O or no metal, the most changed one is added, which is that within 4 Å whose 1s level the defect moves most, up or down. In, Ga and Zn count as bonded to O within 2.65, 2.35 and 2.5 Å, and to H within 2.45, 2.2 and 2.25, and H to O within 1.3. An initial-state shift can have the wrong sign beside a defect: in our first 450 or so defects, r²SCAN's hole added 0.4 to 1.0 eV at a hydroxyl, and took 0.3 to 1.0 eV from a metal with trapped electrons, 0.2 ± 0.1 from a hydride's metal and 0.1 ± 0.2 from an O beside a vacancy. Beside a charged defect that was alone, with no free carriers, the shifts would be roughly 0.2 eV higher for each positive charge and lower for each negative one, which can be 100% of them, and that isn't added. The few drawn atoms leave the zero of the shifts with a hole unsure by about 0.04 eV, or 8% of a shift of 0.5 eV. In five defects' cells, a cutoff of 600 eV or four k-points moved r²SCAN's shifts by at most 0.01 eV, or 2% of their mean size. Between gases, such shifts were within about 5% of those of PySCF with all electrons, though each metal had only two or three gases. No larger cell was tried, and no second code has repeated a film. Against hydroxyls' measured O 1s shifts in eight crystalline hydroxides and oxyhydroxides, r²SCAN's were 14% (0.16 eV) off on average, mostly too small, which passes our bar of 25%. LAK's and HSE06's were 12% off. In amorphous InGaZnO₄, ZnGa₂O₄ and ZnAl₂O₄, seven separations of O 1s from a metal's line, less the same in that metal's own oxide, were 92% (0.23 eV) off in r²SCAN, which misses that bar, though the sources themselves scatter by 0.1 to 0.3 eV. The shifts of metal–metal bonds in GaSe and InSe had the right sign and were 33% too small, but are too few for a test. No shift at a vacancy or a hydride was checked."], "members": [{"member": "cell 1, site 151", "r²SCAN": 0.0}, {"member": "cell 2, site 108", "r²SCAN": 0.0}, {"member": "cell 3, site 162", "r²SCAN": -1.0}, {"member": "cell 4, site 169", "r²SCAN": 0.0}, {"member": "cell 5, site 133", "r²SCAN": 1.0}, {"member": "cell 6, site 113", "r²SCAN": 1.0}, {"member": "cell 7, site 93", "note": "Its form leaves a lasting rearrangement of the film.", "r²SCAN": -2.0}, {"member": "cell 8, site 132", "r²SCAN": -1.0}]}, {"quantity": "the change from the perfect film in the mean initial-state shift of the O other than a hydroxyl's within 4 Å of the defect at charge +2, in eV", "methods_and_checks": ["Plane-wave PAW DFT in VASP 6.6.1, with the potentials In_d, Ga_d_GW, Zn, O and H, at 450 eV, in a periodic amorphous cell of about 72 metal atoms, made self-consistent at the one k-point (¼, ¼, ¼). Each run begins with a rough one in PBEsol, which in a charged cell gives a BRMIX warning, as it starts from neutral atoms. Every run is a single point at a structure that r²SCAN relaxed in our DFT code, in a cell that a learned potential had quenched. A defect's structure is a minimum from a search about one site. It needn't be the lowest there, nor its charge the stable one. The cell has one defect for about 100 O, and a uniform background cancels any charge. Its O are matched to the perfect film's by the least movement, which also names any vacant site, and a distance from the defect is from the nearest of that site and its H. r²SCAN and LAK are meta-GGAs, and HSE06 is a screened hybrid. A shift is a core electron's binding energy, as XPS sees it, less its element's mean in the perfect cell. An initial-state shift has no hole, and is that of the depth of r²SCAN's 1s level, for the metals too. A shift with the hole comes from the cost in total energy of taking an electron from one atom's O 1s, In 3d, Ga 2p or Zn 2p shell and out of the cell, while the valence electrons relax, without spin, and the atoms and the other core electrons are held. That cost less the 1s level's depth is set against its mean over eight O, or two atoms of that metal, drawn at random from the perfect cell, and the difference is added to the initial-state shift. A defect's cell is aligned with the perfect one on the levels of the half of the atoms that lie furthest from the defect. The atoms described are any hydroxyl's O, the nearest metal to any H on metal and, where electrons are trapped, the nearby metal or pair of metals whose spheres gain most s electrons in r²SCAN. Beside an H, those must also match the metals that hold the electrons in our DFT code. If that leaves no O or no metal, the most changed one is added, which is that within 4 Å whose 1s level the defect moves most, up or down. In, Ga and Zn count as bonded to O within 2.65, 2.35 and 2.5 Å, and to H within 2.45, 2.2 and 2.25, and H to O within 1.3. An initial-state shift can have the wrong sign beside a defect: in our first 450 or so defects, r²SCAN's hole added 0.4 to 1.0 eV at a hydroxyl, and took 0.3 to 1.0 eV from a metal with trapped electrons, 0.2 ± 0.1 from a hydride's metal and 0.1 ± 0.2 from an O beside a vacancy. Beside a charged defect that was alone, with no free carriers, the shifts would be roughly 0.2 eV higher for each positive charge and lower for each negative one, which can be 100% of them, and that isn't added. The few drawn atoms leave the zero of the shifts with a hole unsure by about 0.04 eV, or 8% of a shift of 0.5 eV. In five defects' cells, a cutoff of 600 eV or four k-points moved r²SCAN's shifts by at most 0.01 eV, or 2% of their mean size. Between gases, such shifts were within about 5% of those of PySCF with all electrons, though each metal had only two or three gases. No larger cell was tried, and no second code has repeated a film. Against hydroxyls' measured O 1s shifts in eight crystalline hydroxides and oxyhydroxides, r²SCAN's were 14% (0.16 eV) off on average, mostly too small, which passes our bar of 25%. LAK's and HSE06's were 12% off. In amorphous InGaZnO₄, ZnGa₂O₄ and ZnAl₂O₄, seven separations of O 1s from a metal's line, less the same in that metal's own oxide, were 92% (0.23 eV) off in r²SCAN, which misses that bar, though the sources themselves scatter by 0.1 to 0.3 eV. The shifts of metal–metal bonds in GaSe and InSe had the right sign and were 33% too small, but are too few for a test. No shift at a vacancy or a hydride was checked."], "members": [{"member": "cell 1, site 151", "r²SCAN": 0.29}, {"member": "cell 2, site 108", "r²SCAN": 0.28}, {"member": "cell 3, site 162", "r²SCAN": 0.16}, {"member": "cell 4, site 169", "r²SCAN": 0.25}, {"member": "cell 5, site 133", "r²SCAN": 0.23}, {"member": "cell 6, site 113", "r²SCAN": 0.26}, {"member": "cell 7, site 93", "r²SCAN": 0.14}, {"member": "cell 8, site 132", "r²SCAN": 0.21}]}, {"quantity": "the change from the perfect film in the number of the cell's O other than a hydroxyl's with an initial-state shift of over +0.8 eV at charge +2", "methods_and_checks": ["Plane-wave PAW DFT in VASP 6.6.1, with the potentials In_d, Ga_d_GW, Zn, O and H, at 450 eV, in a periodic amorphous cell of about 72 metal atoms, made self-consistent at the one k-point (¼, ¼, ¼). Each run begins with a rough one in PBEsol, which in a charged cell gives a BRMIX warning, as it starts from neutral atoms. Every run is a single point at a structure that r²SCAN relaxed in our DFT code, in a cell that a learned potential had quenched. A defect's structure is a minimum from a search about one site. It needn't be the lowest there, nor its charge the stable one. The cell has one defect for about 100 O, and a uniform background cancels any charge. Its O are matched to the perfect film's by the least movement, which also names any vacant site, and a distance from the defect is from the nearest of that site and its H. r²SCAN and LAK are meta-GGAs, and HSE06 is a screened hybrid. A shift is a core electron's binding energy, as XPS sees it, less its element's mean in the perfect cell. An initial-state shift has no hole, and is that of the depth of r²SCAN's 1s level, for the metals too. A shift with the hole comes from the cost in total energy of taking an electron from one atom's O 1s, In 3d, Ga 2p or Zn 2p shell and out of the cell, while the valence electrons relax, without spin, and the atoms and the other core electrons are held. That cost less the 1s level's depth is set against its mean over eight O, or two atoms of that metal, drawn at random from the perfect cell, and the difference is added to the initial-state shift. A defect's cell is aligned with the perfect one on the levels of the half of the atoms that lie furthest from the defect. The atoms described are any hydroxyl's O, the nearest metal to any H on metal and, where electrons are trapped, the nearby metal or pair of metals whose spheres gain most s electrons in r²SCAN. Beside an H, those must also match the metals that hold the electrons in our DFT code. If that leaves no O or no metal, the most changed one is added, which is that within 4 Å whose 1s level the defect moves most, up or down. In, Ga and Zn count as bonded to O within 2.65, 2.35 and 2.5 Å, and to H within 2.45, 2.2 and 2.25, and H to O within 1.3. An initial-state shift can have the wrong sign beside a defect: in our first 450 or so defects, r²SCAN's hole added 0.4 to 1.0 eV at a hydroxyl, and took 0.3 to 1.0 eV from a metal with trapped electrons, 0.2 ± 0.1 from a hydride's metal and 0.1 ± 0.2 from an O beside a vacancy. Beside a charged defect that was alone, with no free carriers, the shifts would be roughly 0.2 eV higher for each positive charge and lower for each negative one, which can be 100% of them, and that isn't added. The few drawn atoms leave the zero of the shifts with a hole unsure by about 0.04 eV, or 8% of a shift of 0.5 eV. In five defects' cells, a cutoff of 600 eV or four k-points moved r²SCAN's shifts by at most 0.01 eV, or 2% of their mean size. Between gases, such shifts were within about 5% of those of PySCF with all electrons, though each metal had only two or three gases. No larger cell was tried, and no second code has repeated a film. Against hydroxyls' measured O 1s shifts in eight crystalline hydroxides and oxyhydroxides, r²SCAN's were 14% (0.16 eV) off on average, mostly too small, which passes our bar of 25%. LAK's and HSE06's were 12% off. In amorphous InGaZnO₄, ZnGa₂O₄ and ZnAl₂O₄, seven separations of O 1s from a metal's line, less the same in that metal's own oxide, were 92% (0.23 eV) off in r²SCAN, which misses that bar, though the sources themselves scatter by 0.1 to 0.3 eV. The shifts of metal–metal bonds in GaSe and InSe had the right sign and were 33% too small, but are too few for a test. No shift at a vacancy or a hydride was checked."], "members": [{"member": "cell 1, site 151", "r²SCAN": 3.0}, {"member": "cell 2, site 108", "r²SCAN": 4.0}, {"member": "cell 3, site 162", "r²SCAN": 1.0}, {"member": "cell 4, site 169", "r²SCAN": 0.0}, {"member": "cell 5, site 133", "r²SCAN": 4.0}, {"member": "cell 6, site 113", "r²SCAN": 4.0}, {"member": "cell 7, site 93", "r²SCAN": 2.0}, {"member": "cell 8, site 132", "r²SCAN": 0.0}]}, {"quantity": "the Ga 2p shift of the nearest metal to an H on metal at charge 0, with the hole, in eV", "methods_and_checks": ["Plane-wave PAW DFT in VASP 6.6.1, with the potentials In_d, Ga_d_GW, Zn, O and H, at 450 eV, in a periodic amorphous cell of about 72 metal atoms, made self-consistent at the one k-point (¼, ¼, ¼). Each run begins with a rough one in PBEsol, which in a charged cell gives a BRMIX warning, as it starts from neutral atoms. Every run is a single point at a structure that r²SCAN relaxed in our DFT code, in a cell that a learned potential had quenched. A defect's structure is a minimum from a search about one site. It needn't be the lowest there, nor its charge the stable one. The cell has one defect for about 100 O, and a uniform background cancels any charge. Its O are matched to the perfect film's by the least movement, which also names any vacant site, and a distance from the defect is from the nearest of that site and its H. r²SCAN and LAK are meta-GGAs, and HSE06 is a screened hybrid. A shift is a core electron's binding energy, as XPS sees it, less its element's mean in the perfect cell. An initial-state shift has no hole, and is that of the depth of r²SCAN's 1s level, for the metals too. A shift with the hole comes from the cost in total energy of taking an electron from one atom's O 1s, In 3d, Ga 2p or Zn 2p shell and out of the cell, while the valence electrons relax, without spin, and the atoms and the other core electrons are held. That cost less the 1s level's depth is set against its mean over eight O, or two atoms of that metal, drawn at random from the perfect cell, and the difference is added to the initial-state shift. A defect's cell is aligned with the perfect one on the levels of the half of the atoms that lie furthest from the defect. The atoms described are any hydroxyl's O, the nearest metal to any H on metal and, where electrons are trapped, the nearby metal or pair of metals whose spheres gain most s electrons in r²SCAN. Beside an H, those must also match the metals that hold the electrons in our DFT code. If that leaves no O or no metal, the most changed one is added, which is that within 4 Å whose 1s level the defect moves most, up or down. In, Ga and Zn count as bonded to O within 2.65, 2.35 and 2.5 Å, and to H within 2.45, 2.2 and 2.25, and H to O within 1.3. An initial-state shift can have the wrong sign beside a defect: in our first 450 or so defects, r²SCAN's hole added 0.4 to 1.0 eV at a hydroxyl, and took 0.3 to 1.0 eV from a metal with trapped electrons, 0.2 ± 0.1 from a hydride's metal and 0.1 ± 0.2 from an O beside a vacancy. Beside a charged defect that was alone, with no free carriers, the shifts would be roughly 0.2 eV higher for each positive charge and lower for each negative one, which can be 100% of them, and that isn't added. The few drawn atoms leave the zero of the shifts with a hole unsure by about 0.04 eV, or 8% of a shift of 0.5 eV. In five defects' cells, a cutoff of 600 eV or four k-points moved r²SCAN's shifts by at most 0.01 eV, or 2% of their mean size. Between gases, such shifts were within about 5% of those of PySCF with all electrons, though each metal had only two or three gases. No larger cell was tried, and no second code has repeated a film. Against hydroxyls' measured O 1s shifts in eight crystalline hydroxides and oxyhydroxides, r²SCAN's were 14% (0.16 eV) off on average, mostly too small, which passes our bar of 25%. LAK's and HSE06's were 12% off. In amorphous InGaZnO₄, ZnGa₂O₄ and ZnAl₂O₄, seven separations of O 1s from a metal's line, less the same in that metal's own oxide, were 92% (0.23 eV) off in r²SCAN, which misses that bar, though the sources themselves scatter by 0.1 to 0.3 eV. The shifts of metal–metal bonds in GaSe and InSe had the right sign and were 33% too small, but are too few for a test. No shift at a vacancy or a hydride was checked."], "members": [{"member": "cell 1, site 151, Ga 29 (4 O and 1 H)", "r²SCAN": -0.23, "LAK": -0.22, "HSE06": -0.22}, {"member": "cell 1, site 151, Ga 48 (3 O and 1 H)", "r²SCAN": -0.27, "LAK": -0.3, "HSE06": -0.27}, {"member": "cell 2, site 108, Ga 47 (3 O and 2 H)", "r²SCAN": 0.14, "LAK": 0.13, "HSE06": 0.2}, {"member": "cell 2, site 108, Ga 8 (3 O and 1 H)", "r²SCAN": 0.14, "LAK": 0.11, "HSE06": 0.15}, {"member": "cell 3, site 162, Ga 16 (4 O and 1 H)", "r²SCAN": -0.02, "LAK": 0.01, "HSE06": -0.01}, {"member": "cell 3, site 162, Ga 23 (5 O and 1 H)", "r²SCAN": -0.22, "LAK": -0.17, "HSE06": -0.24}, {"member": "cell 4, site 169, Ga 37 (4 O and 1 H)", "r²SCAN": -0.49, "LAK": -0.48, "HSE06": -0.54}, {"member": "cell 4, site 169, Ga 53 (3 O and 1 H)", "r²SCAN": -0.2, "LAK": -0.22, "HSE06": -0.24}, {"member": "cell 5, site 133, Ga 4 (4 O and 1 H)", "r²SCAN": -0.37, "LAK": -0.36, "HSE06": -0.39}, {"member": "cell 5, site 133, Ga 56 (3 O and 2 H)", "r²SCAN": 0.1, "LAK": 0.1, "HSE06": 0.14}, {"member": "cell 6, site 113, Ga 0 (3 O and 1 H)", "r²SCAN": -0.1, "LAK": -0.13, "HSE06": -0.11}, {"member": "cell 6, site 113, Ga 54 (3 O and 2 H)", "r²SCAN": 0.23, "LAK": 0.21, "HSE06": 0.25}, {"member": "cell 7, site 93, Ga 11 (3 O and 1 H)", "note": "Its form leaves a lasting rearrangement of the film.", "r²SCAN": 0.19, "LAK": 0.14, "HSE06": 0.19}, {"member": "cell 7, site 93, Ga 55 (4 O and 1 H)", "note": "Its form leaves a lasting rearrangement of the film.", "r²SCAN": -0.32, "LAK": -0.34, "HSE06": -0.34}, {"member": "cell 8, site 132, Ga 39 (3 O and 1 H)", "r²SCAN": -0.24, "LAK": -0.22, "HSE06": -0.24}, {"member": "cell 8, site 132, Ga 50 (4 O and 1 H)", "r²SCAN": -0.07, "LAK": -0.02, "HSE06": -0.05}], "agreement": {"margin": 0.05, "all methods": {"on_each_member's_sign": {"agree": 14, "disagree": 0, "too_close_to_tell": 2}, "on_each_pair's_order": {"agree": 97, "disagree": 0, "too_close_to_tell": 23}}, "LAK against r²SCAN": {"on_each_member's_sign": {"agree": 14, "disagree": 0, "too_close_to_tell": 2}, "on_each_pair's_order": {"agree": 99, "disagree": 0, "too_close_to_tell": 21}, "mean_difference": -0.00187, "mean_absolute_difference_as_percent_of_the_mean_size": 11.7, "mean_absolute_difference_in_changes_between_members_as_percent_of_their_mean_size": 13.3}, "HSE06 against r²SCAN": {"on_each_member's_sign": {"agree": 14, "disagree": 0, "too_close_to_tell": 2}, "on_each_pair's_order": {"agree": 98, "disagree": 0, "too_close_to_tell": 22}, "mean_difference": 0.000625, "mean_absolute_difference_as_percent_of_the_mean_size": 9.9, "mean_absolute_difference_in_changes_between_members_as_percent_of_their_mean_size": 12.4}}}, {"quantity": "the Ga 2p shift of the nearest metal to an H on metal at charge +2, with the hole, in eV", "methods_and_checks": ["Plane-wave PAW DFT in VASP 6.6.1, with the potentials In_d, Ga_d_GW, Zn, O and H, at 450 eV, in a periodic amorphous cell of about 72 metal atoms, made self-consistent at the one k-point (¼, ¼, ¼). Each run begins with a rough one in PBEsol, which in a charged cell gives a BRMIX warning, as it starts from neutral atoms. Every run is a single point at a structure that r²SCAN relaxed in our DFT code, in a cell that a learned potential had quenched. A defect's structure is a minimum from a search about one site. It needn't be the lowest there, nor its charge the stable one. The cell has one defect for about 100 O, and a uniform background cancels any charge. Its O are matched to the perfect film's by the least movement, which also names any vacant site, and a distance from the defect is from the nearest of that site and its H. r²SCAN and LAK are meta-GGAs, and HSE06 is a screened hybrid. A shift is a core electron's binding energy, as XPS sees it, less its element's mean in the perfect cell. An initial-state shift has no hole, and is that of the depth of r²SCAN's 1s level, for the metals too. A shift with the hole comes from the cost in total energy of taking an electron from one atom's O 1s, In 3d, Ga 2p or Zn 2p shell and out of the cell, while the valence electrons relax, without spin, and the atoms and the other core electrons are held. That cost less the 1s level's depth is set against its mean over eight O, or two atoms of that metal, drawn at random from the perfect cell, and the difference is added to the initial-state shift. A defect's cell is aligned with the perfect one on the levels of the half of the atoms that lie furthest from the defect. The atoms described are any hydroxyl's O, the nearest metal to any H on metal and, where electrons are trapped, the nearby metal or pair of metals whose spheres gain most s electrons in r²SCAN. Beside an H, those must also match the metals that hold the electrons in our DFT code. If that leaves no O or no metal, the most changed one is added, which is that within 4 Å whose 1s level the defect moves most, up or down. In, Ga and Zn count as bonded to O within 2.65, 2.35 and 2.5 Å, and to H within 2.45, 2.2 and 2.25, and H to O within 1.3. An initial-state shift can have the wrong sign beside a defect: in our first 450 or so defects, r²SCAN's hole added 0.4 to 1.0 eV at a hydroxyl, and took 0.3 to 1.0 eV from a metal with trapped electrons, 0.2 ± 0.1 from a hydride's metal and 0.1 ± 0.2 from an O beside a vacancy. Beside a charged defect that was alone, with no free carriers, the shifts would be roughly 0.2 eV higher for each positive charge and lower for each negative one, which can be 100% of them, and that isn't added. The few drawn atoms leave the zero of the shifts with a hole unsure by about 0.04 eV, or 8% of a shift of 0.5 eV. In five defects' cells, a cutoff of 600 eV or four k-points moved r²SCAN's shifts by at most 0.01 eV, or 2% of their mean size. Between gases, such shifts were within about 5% of those of PySCF with all electrons, though each metal had only two or three gases. No larger cell was tried, and no second code has repeated a film. Against hydroxyls' measured O 1s shifts in eight crystalline hydroxides and oxyhydroxides, r²SCAN's were 14% (0.16 eV) off on average, mostly too small, which passes our bar of 25%. LAK's and HSE06's were 12% off. In amorphous InGaZnO₄, ZnGa₂O₄ and ZnAl₂O₄, seven separations of O 1s from a metal's line, less the same in that metal's own oxide, were 92% (0.23 eV) off in r²SCAN, which misses that bar, though the sources themselves scatter by 0.1 to 0.3 eV. The shifts of metal–metal bonds in GaSe and InSe had the right sign and were 33% too small, but are too few for a test. No shift at a vacancy or a hydride was checked."], "members": [{"member": "cell 1, site 151, Ga 48 (3 O and 1 H)", "r²SCAN": 0.05, "LAK": 0.02, "HSE06": 0.05}, {"member": "cell 2, site 108, Ga 47 (3 O and 1 H)", "r²SCAN": 0.46, "LAK": 0.43, "HSE06": 0.48}, {"member": "cell 3, site 162, Ga 57 (4 O and 1 H)", "r²SCAN": 0.32, "LAK": 0.33, "HSE06": 0.33}, {"member": "cell 4, site 169, Ga 53 (3 O and 1 H)", "r²SCAN": 0.21, "LAK": 0.19, "HSE06": 0.19}, {"member": "cell 5, site 133, Ga 56 (3 O and 1 H)", "r²SCAN": 0.52, "LAK": 0.5, "HSE06": 0.53}, {"member": "cell 6, site 113, Ga 0 (3 O and 1 H)", "r²SCAN": 0.77, "LAK": 0.75, "HSE06": 0.82}, {"member": "cell 7, site 93, Ga 11 (3 O and 1 H)", "r²SCAN": 0.11, "LAK": 0.06, "HSE06": 0.11}, {"member": "cell 8, site 132, Ga 39 (3 O and 1 H)", "r²SCAN": 0.26, "LAK": 0.29, "HSE06": 0.28}], "agreement": {"margin": 0.05, "all methods": {"on_each_member's_sign": {"agree": 7, "disagree": 0, "too_close_to_tell": 1}, "on_each_pair's_order": {"agree": 24, "disagree": 0, "too_close_to_tell": 4}}, "LAK against r²SCAN": {"on_each_member's_sign": {"agree": 7, "disagree": 0, "too_close_to_tell": 1}, "on_each_pair's_order": {"agree": 25, "disagree": 0, "too_close_to_tell": 3}, "mean_difference": -0.0163, "mean_absolute_difference_as_percent_of_the_mean_size": 7.8, "mean_absolute_difference_in_changes_between_members_as_percent_of_their_mean_size": 10.0}, "HSE06 against r²SCAN": {"on_each_member's_sign": {"agree": 7, "disagree": 0, "too_close_to_tell": 1}, "on_each_pair's_order": {"agree": 25, "disagree": 0, "too_close_to_tell": 3}, "mean_difference": 0.0112, "mean_absolute_difference_as_percent_of_the_mean_size": 4.8, "mean_absolute_difference_in_changes_between_members_as_percent_of_their_mean_size": 8.2}}}, {"quantity": "the O 1s shift of the most changed O within 4 Å at charge 0, with the hole, in eV", "methods_and_checks": ["Plane-wave PAW DFT in VASP 6.6.1, with the potentials In_d, Ga_d_GW, Zn, O and H, at 450 eV, in a periodic amorphous cell of about 72 metal atoms, made self-consistent at the one k-point (¼, ¼, ¼). Each run begins with a rough one in PBEsol, which in a charged cell gives a BRMIX warning, as it starts from neutral atoms. Every run is a single point at a structure that r²SCAN relaxed in our DFT code, in a cell that a learned potential had quenched. A defect's structure is a minimum from a search about one site. It needn't be the lowest there, nor its charge the stable one. The cell has one defect for about 100 O, and a uniform background cancels any charge. Its O are matched to the perfect film's by the least movement, which also names any vacant site, and a distance from the defect is from the nearest of that site and its H. r²SCAN and LAK are meta-GGAs, and HSE06 is a screened hybrid. A shift is a core electron's binding energy, as XPS sees it, less its element's mean in the perfect cell. An initial-state shift has no hole, and is that of the depth of r²SCAN's 1s level, for the metals too. A shift with the hole comes from the cost in total energy of taking an electron from one atom's O 1s, In 3d, Ga 2p or Zn 2p shell and out of the cell, while the valence electrons relax, without spin, and the atoms and the other core electrons are held. That cost less the 1s level's depth is set against its mean over eight O, or two atoms of that metal, drawn at random from the perfect cell, and the difference is added to the initial-state shift. A defect's cell is aligned with the perfect one on the levels of the half of the atoms that lie furthest from the defect. The atoms described are any hydroxyl's O, the nearest metal to any H on metal and, where electrons are trapped, the nearby metal or pair of metals whose spheres gain most s electrons in r²SCAN. Beside an H, those must also match the metals that hold the electrons in our DFT code. If that leaves no O or no metal, the most changed one is added, which is that within 4 Å whose 1s level the defect moves most, up or down. In, Ga and Zn count as bonded to O within 2.65, 2.35 and 2.5 Å, and to H within 2.45, 2.2 and 2.25, and H to O within 1.3. An initial-state shift can have the wrong sign beside a defect: in our first 450 or so defects, r²SCAN's hole added 0.4 to 1.0 eV at a hydroxyl, and took 0.3 to 1.0 eV from a metal with trapped electrons, 0.2 ± 0.1 from a hydride's metal and 0.1 ± 0.2 from an O beside a vacancy. Beside a charged defect that was alone, with no free carriers, the shifts would be roughly 0.2 eV higher for each positive charge and lower for each negative one, which can be 100% of them, and that isn't added. The few drawn atoms leave the zero of the shifts with a hole unsure by about 0.04 eV, or 8% of a shift of 0.5 eV. In five defects' cells, a cutoff of 600 eV or four k-points moved r²SCAN's shifts by at most 0.01 eV, or 2% of their mean size. Between gases, such shifts were within about 5% of those of PySCF with all electrons, though each metal had only two or three gases. No larger cell was tried, and no second code has repeated a film. Against hydroxyls' measured O 1s shifts in eight crystalline hydroxides and oxyhydroxides, r²SCAN's were 14% (0.16 eV) off on average, mostly too small, which passes our bar of 25%. LAK's and HSE06's were 12% off. In amorphous InGaZnO₄, ZnGa₂O₄ and ZnAl₂O₄, seven separations of O 1s from a metal's line, less the same in that metal's own oxide, were 92% (0.23 eV) off in r²SCAN, which misses that bar, though the sources themselves scatter by 0.1 to 0.3 eV. The shifts of metal–metal bonds in GaSe and InSe had the right sign and were 33% too small, but are too few for a test. No shift at a vacancy or a hydride was checked."], "members": [{"member": "cell 1, site 151, O 154 (Ga2Zn)", "r²SCAN": -0.45, "LAK": -0.49, "HSE06": -0.48}, {"member": "cell 2, site 108, O 137 (Ga2Zn)", "r²SCAN": 0.57, "LAK": 0.58, "HSE06": 0.58}, {"member": "cell 3, site 162, O 159 (Ga4)", "r²SCAN": -0.62, "LAK": -0.63, "HSE06": -0.64}, {"member": "cell 4, site 169, O 120 (Ga3)", "r²SCAN": -0.02, "LAK": -0.04, "HSE06": -0.02}, {"member": "cell 5, site 133, O 96 (Ga3)", "r²SCAN": -0.25, "LAK": -0.25, "HSE06": -0.26}, {"member": "cell 6, site 113, O 127 (Ga3)", "r²SCAN": 0.04, "LAK": 0.04, "HSE06": 0.05}, {"member": "cell 7, site 93, O 129 (Ga3)", "note": "Its form leaves a lasting rearrangement of the film.", "r²SCAN": 1.02, "LAK": 1.05, "HSE06": 1.08}, {"member": "cell 8, site 132, O 104 (Ga3)", "r²SCAN": 0.45, "LAK": 0.48, "HSE06": 0.47}], "agreement": {"margin": 0.05, "all methods": {"on_each_member's_sign": {"agree": 6, "disagree": 0, "too_close_to_tell": 2}, "on_each_pair's_order": {"agree": 28, "disagree": 0}}, "LAK against r²SCAN": {"on_each_member's_sign": {"agree": 6, "disagree": 0, "too_close_to_tell": 2}, "on_each_pair's_order": {"agree": 28, "disagree": 0}, "mean_difference": 0.0, "mean_absolute_difference_as_percent_of_the_mean_size": 4.1, "mean_absolute_difference_in_changes_between_members_as_percent_of_their_mean_size": 4.3}, "HSE06 against r²SCAN": {"on_each_member's_sign": {"agree": 6, "disagree": 0, "too_close_to_tell": 2}, "on_each_pair's_order": {"agree": 28, "disagree": 0}, "mean_difference": 0.005, "mean_absolute_difference_as_percent_of_the_mean_size": 4.7, "mean_absolute_difference_in_changes_between_members_as_percent_of_their_mean_size": 4.8}}}, {"quantity": "the O 1s shift of a hydroxyl's O at charge +2, with the hole, in eV", "methods_and_checks": ["Plane-wave PAW DFT in VASP 6.6.1, with the potentials In_d, Ga_d_GW, Zn, O and H, at 450 eV, in a periodic amorphous cell of about 72 metal atoms, made self-consistent at the one k-point (¼, ¼, ¼). Each run begins with a rough one in PBEsol, which in a charged cell gives a BRMIX warning, as it starts from neutral atoms. Every run is a single point at a structure that r²SCAN relaxed in our DFT code, in a cell that a learned potential had quenched. A defect's structure is a minimum from a search about one site. It needn't be the lowest there, nor its charge the stable one. The cell has one defect for about 100 O, and a uniform background cancels any charge. Its O are matched to the perfect film's by the least movement, which also names any vacant site, and a distance from the defect is from the nearest of that site and its H. r²SCAN and LAK are meta-GGAs, and HSE06 is a screened hybrid. A shift is a core electron's binding energy, as XPS sees it, less its element's mean in the perfect cell. An initial-state shift has no hole, and is that of the depth of r²SCAN's 1s level, for the metals too. A shift with the hole comes from the cost in total energy of taking an electron from one atom's O 1s, In 3d, Ga 2p or Zn 2p shell and out of the cell, while the valence electrons relax, without spin, and the atoms and the other core electrons are held. That cost less the 1s level's depth is set against its mean over eight O, or two atoms of that metal, drawn at random from the perfect cell, and the difference is added to the initial-state shift. A defect's cell is aligned with the perfect one on the levels of the half of the atoms that lie furthest from the defect. The atoms described are any hydroxyl's O, the nearest metal to any H on metal and, where electrons are trapped, the nearby metal or pair of metals whose spheres gain most s electrons in r²SCAN. Beside an H, those must also match the metals that hold the electrons in our DFT code. If that leaves no O or no metal, the most changed one is added, which is that within 4 Å whose 1s level the defect moves most, up or down. In, Ga and Zn count as bonded to O within 2.65, 2.35 and 2.5 Å, and to H within 2.45, 2.2 and 2.25, and H to O within 1.3. An initial-state shift can have the wrong sign beside a defect: in our first 450 or so defects, r²SCAN's hole added 0.4 to 1.0 eV at a hydroxyl, and took 0.3 to 1.0 eV from a metal with trapped electrons, 0.2 ± 0.1 from a hydride's metal and 0.1 ± 0.2 from an O beside a vacancy. Beside a charged defect that was alone, with no free carriers, the shifts would be roughly 0.2 eV higher for each positive charge and lower for each negative one, which can be 100% of them, and that isn't added. The few drawn atoms leave the zero of the shifts with a hole unsure by about 0.04 eV, or 8% of a shift of 0.5 eV. In five defects' cells, a cutoff of 600 eV or four k-points moved r²SCAN's shifts by at most 0.01 eV, or 2% of their mean size. Between gases, such shifts were within about 5% of those of PySCF with all electrons, though each metal had only two or three gases. No larger cell was tried, and no second code has repeated a film. Against hydroxyls' measured O 1s shifts in eight crystalline hydroxides and oxyhydroxides, r²SCAN's were 14% (0.16 eV) off on average, mostly too small, which passes our bar of 25%. LAK's and HSE06's were 12% off. In amorphous InGaZnO₄, ZnGa₂O₄ and ZnAl₂O₄, seven separations of O 1s from a metal's line, less the same in that metal's own oxide, were 92% (0.23 eV) off in r²SCAN, which misses that bar, though the sources themselves scatter by 0.1 to 0.3 eV. The shifts of metal–metal bonds in GaSe and InSe had the right sign and were 33% too small, but are too few for a test. No shift at a vacancy or a hydride was checked."], "members": [{"member": "cell 1, site 151, O 167 (Ga2)", "r²SCAN": 0.99, "LAK": 1.09, "HSE06": 0.99}, {"member": "cell 2, site 108, O 127 (Ga2)", "r²SCAN": 1.66, "LAK": 1.77, "HSE06": 1.69}, {"member": "cell 3, site 162, O 148 (Ga2)", "r²SCAN": 1.17, "LAK": 1.3, "HSE06": 1.18}, {"member": "cell 4, site 169, O 98 (Ga2)", "r²SCAN": 1.65, "LAK": 1.76, "HSE06": 1.69}, {"member": "cell 5, site 133, O 86 (Ga2)", "r²SCAN": 2.11, "LAK": 2.25, "HSE06": 2.14}, {"member": "cell 6, site 113, O 167 (GaZn2)", "r²SCAN": 1.31, "LAK": 1.4, "HSE06": 1.33}, {"member": "cell 7, site 93, O 73 (Ga2)", "r²SCAN": 0.91, "LAK": 0.98, "HSE06": 0.94}, {"member": "cell 8, site 132, O 130 (Ga2)", "r²SCAN": 2.1, "LAK": 2.23, "HSE06": 2.14}], "agreement": {"margin": 0.05, "all methods": {"on_each_member's_sign": {"agree": 8, "disagree": 0}, "on_each_pair's_order": {"agree": 25, "disagree": 0, "too_close_to_tell": 3}}, "LAK against r²SCAN": {"on_each_member's_sign": {"agree": 8, "disagree": 0}, "on_each_pair's_order": {"agree": 26, "disagree": 0, "too_close_to_tell": 2}, "mean_difference": 0.11, "mean_absolute_difference_as_percent_of_the_mean_size": 7.4, "mean_absolute_difference_in_changes_between_members_as_percent_of_their_mean_size": 4.9}, "HSE06 against r²SCAN": {"on_each_member's_sign": {"agree": 8, "disagree": 0}, "on_each_pair's_order": {"agree": 25, "disagree": 0, "too_close_to_tell": 3}, "mean_difference": 0.025, "mean_absolute_difference_as_percent_of_the_mean_size": 1.7, "mean_absolute_difference_in_changes_between_members_as_percent_of_their_mean_size": 2.9}}}]}